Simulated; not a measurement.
{"formula": "Ca3PdAg8", "space_group": "R3m", "property": "electric field gradients and quadrupole couplings", "method": {"name": "r²SCAN", "program": "our DFT code", "known_error": "In our tests on 74 crystals, 83 quadrupole couplings of various elements lay typically 10% from the measured ones, and within 25% four times in five, though small ones can be far off."}, "notes": ["The gradients are for atoms at rest. Vzz is the tensor's principal value of largest size. A coupling is the size of eQVzz/h, for the isotope's tabulated quadrupole moment Q (Stone, IAEA, INDC(NDS)-0833, 2021). A site's number counts its element's sites in the structure's order.", "The gradient at Pd is what is left of large parts that cancel. In our repeats of gradients over 0.3 × 10²¹ V/m² that passed our other checks, our DFT code's and VASP's sizes differed by over a quarter at 3 of 36 sites of Pd and 12 of 55 of Pt."], "caution": "Some of these results are doubtful; see the notes after them.", "structure": {"cell": {"a": 5.576, "c": 27.583}, "sites": [["Ca", "3a", 0, 0, 0], ["Ca", "3a", 0, 0, 0.1311], ["Ca", "3a", 0, 0, 0.5236], ["Pd", "3a", 0, 0, 0.6393], ["Ag", "3a", 0, 0, 0.32], ["Ag", "3a", 0, 0, 0.8202], ["Ag", "9b", 0.1673, 0.8327, 0.4022], ["Ag", "9b", 0.1677, 0.8323, 0.9046]], "relaxed_in": "r²SCAN", "starting_structure": "a calculated one from the Alexandria database"}, "values": {"sites": {"Ca1": {"Vzz_1e21_V_per_m2": 0.96, "asymmetry": 0.0, "Vzz_axis": "along c", "isotope": "43Ca", "quadrupole_coupling_size_MHz": 0.947, "highest_NQR_line_MHz": 0.203}, "Ca2": {"Vzz_1e21_V_per_m2": -0.24, "asymmetry": 0.0, "Vzz_axis": "along c (towards a neighbouring Ca)", "isotope": "43Ca", "quadrupole_coupling_size_MHz": 0.239, "highest_NQR_line_MHz": 0.051}, "Ca3": {"Vzz_1e21_V_per_m2": 0.01}, "Pd": {"Vzz_1e21_V_per_m2": -0.54, "asymmetry": 0.0, "isotope": "105Pd", "quadrupole_coupling_size_MHz": 8.57, "highest_NQR_line_MHz": 2.57}, "Ag1": {"Vzz_1e21_V_per_m2": -7.66, "asymmetry": 0.0}, "Ag2": {"Vzz_1e21_V_per_m2": -10.7, "asymmetry": 0.0}, "Ag3": {"Vzz_1e21_V_per_m2": -8.57, "asymmetry": 0.72}, "Ag4": {"Vzz_1e21_V_per_m2": -9.73, "asymmetry": 0.08}}}, "ground_state": {"method": "r²SCAN", "program": "our DFT code", "energy_above_hull_meV_per_atom": 70, "magnetic_order": "none"}, "notes_on_the_results": {"notes": ["At Ca2, a coarser mesh of k-points changes the gradient by 18%.", "At Ca3, a coarser mesh of k-points changes the gradient by 412%.", "At Pd, Ag1, Ag2, Ag3 and Ag4, a coarser mesh of k-points may change the gradient by up to a quarter, or by 0.04 × 10²¹ V/m² where it is small.", "At Ca3 the asymmetry comes out as 0.00, with Vzz along c (towards a neighbouring Pd), and 43Ca's coupling and highest NQR line as 0.006 and 0.0013 MHz. Only Vzz is given as a value, and it shows only that the gradient is near zero, since in a metal so small a one may be mostly the k-mesh's noise."]}, "run_times": {"this_property": ["Our DFT code, r²SCAN single point with electric field gradients (12 atoms, 864 k-points): 34 s on 16 vCPUs (Intel Xeon).", "Our DFT code, r²SCAN single point with electric field gradients (12 atoms, 392 k-points): 1.8 min on 4 vCPUs (Intel Xeon).", "Together these used 16 vCPU-minutes."]}}